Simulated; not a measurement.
{"formula": "In2S5", "space_group": "C2/c", "property": "one free layer's structure and bands, and the energy to peel it off the crystal", "method": {"name": "r²SCAN+rVV10, with HSE06 for the gap that is marked so", "program": "dft", "known_error": "In our tests its exfoliation energies lay within the wide scatter of measurements for three crystals and 35% under the one measurement for a fourth, the gaps of 11 monolayers were on average a fifth narrower than tunnelling spectra give on a substrate (which itself narrows them), and the ionisation energies of three dichalcogenides were within 0.15 eV of the usual values on a substrate, so that with the narrow gaps their affinities came out 0.4 to 0.6 eV too large, while wide-gap BN's ionisation energy was 1.5 eV too small. Those tests were all without HSE06."}, "notes": ["The layer's values leave out spin–orbit coupling.", "The layer was relaxed with about 14 Å of vacuum between its images, keeping its symmetry, and wasn't tested for distortions or unstable vibrations. Its cell is converged to about 0.3% by its stress, with any steps made between relaxations in fixed cells.", "The space group and the ground state are the bulk crystal's, as are the sizes of the errors in the later notes, though their warnings about the method hold for the layer too.", "The remaining notes are on the crystal's structure and ground state.", "The gap in r²SCAN+rVV10 is typically 20 to 30% too narrow, by our tests."], "caution": "Some of these results are doubtful; see the notes after them.", "structure": {"free_layer": {"layer_group_in_its_standard_setting": "c211", "cell": {"a": 3.989, "b": 7.713, "gamma": 104.99}, "columns": ["element", "x", "y", "height_Å"], "atoms": [["In", 0.245, 0.8981, -6.64], ["In", 0.6245, 0.6564, -4.462], ["In", 0.1144, 0.375, -1.21], ["In", 0.7394, 0.625, 1.21], ["In", 0.9681, 0.3436, 4.462], ["In", 0.347, 0.1019, 6.64], ["S", 0.2986, 0.2088, -7.301], ["S", 0.6418, 0.7022, -7.058], ["S", 0.0247, 0.2723, -5.701], ["S", 0.2186, 0.8531, -4.109], ["S", 0.3577, 0.3364, -4.054], ["S", 0.8321, 0.0617, -1.625], ["S", 0.7111, 0.5808, -1.42], ["S", 0.5027, 0.0, 0.0], ["S", 0.1303, 0.4192, 1.42], ["S", 0.7704, 0.9383, 1.625], ["S", 0.0213, 0.6636, 4.054], ["S", 0.3655, 0.1469, 4.109], ["S", 0.7525, 0.7277, 5.701], ["S", 0.9396, 0.2978, 7.058], ["S", 0.0898, 0.7912, 7.301]], "relaxed_in": "r²SCAN+rVV10"}, "bulk_crystal": {"cell": {"a": 14.901, "b": 3.989, "c": 34.318, "beta": 100.05}, "sites": [["In", "8f", 0.0272, 0.2107, 0.4505], ["In", "8f", 0.1186, 0.2932, 0.6203], ["In", "8f", 0.2029, 0.1701, 0.7868], ["S", "4e", 0, 0.4041, 0.25], ["S", "8f", 0.022, 0.2026, 0.126], ["S", "8f", 0.0501, 0.2973, 0.798], ["S", "8f", 0.0713, 0.2962, 0.5413], ["S", "8f", 0.189, -0.0605, 0.9629], ["S", "8f", 0.199, 0.2315, 0.9148], ["S", "8f", 0.1913, 0.1743, 0.7083], ["S", "8f", 0.2171, -0.0791, 0.8676]], "relaxed_in": "r²SCAN+rVV10", "starting_structure": "a guess, made by putting other elements into another crystal's structure, and relaxing or resizing it with learned potentials"}}, "values": {"exfoliation_energy_meV_per_Å2": 24.3, "exfoliation_energy_meV_per_atom": 34, "exfoliation_energy_without_relaxing_the_layer_meV_per_Å2": 29.8, "layer_band_gap_eV": 1.6, "layer_gap_is_direct": true, "layer_valence_top_at": "Γ", "layer_conduction_bottom_at": "Γ", "layer_band_gap_hse06_eV": 2.14, "layer_ionisation_energy_eV": 5.56, "layer_electron_affinity_eV": 3.96, "layer_magnetic_order": "none", "layer_thickness_between_outermost_nuclei_Å": 14.6, "layer_strain_when_freed_percent": 0.0, "layer_spacing_in_the_crystal_Å": 16.9, "shortest_contact_between_layers_Å": 3.09}, "ground_state": {"method": "r²SCAN+rVV10", "program": "dft", "energy_above_hull_meV_per_atom": 81, "magnetic_order": "none"}, "notes_on_the_results": {"notes": ["Where the edges lie is less sure than the gap, since other valleys may come close.", "In HSE06, by the DFT code, at the same positions and without spin–orbit coupling, the layer's gap is 2.14 eV, direct or nearly so. The crystal's gap in HSE06 is 1.92 eV.", "The shortest contact between the crystal's layers is In–S, which may be partly a chemical bond, unlike those in the van der Waals crystals of our tests.", "The remaining notes are on the crystal's structure and ground state.", "The crystal's relaxation moved far from the starting structure.", "Another structure of this formula, one built by analogy with a form of In₂Te₅, in space group Cc, lies 8 meV per atom below the crystal."]}, "run_times": {"this_property": ["r²SCAN+rVV10 single point, 10 runs (42 atoms, 18 k-points): 9 to 25 s each on 16 vCPUs (AMD EPYC), summing to 2.1 min.", "r²SCAN+rVV10 single point, 2 runs (21 atoms, 18 k-points, cell with vacuum): 20 s each on 4 vCPUs (AMD EPYC).", "r²SCAN+rVV10 relaxation in a fixed cell, 3 runs (21 atoms, 18 k-points, cell with vacuum): from 19 s (7 steps) to 26 s (9 steps) on 16 vCPUs (AMD EPYC), summing to 66 s.", "r²SCAN+rVV10 single point with band energies, 2 runs (21 atoms, 18 k-points, cell with vacuum): 15 s (bands at 10 k-points) and 22 s (bands at 40 k-points) on 16 vCPUs.", "HSE06 single point with band energies, 2 runs (12 k-points): 32 s (21 atoms, bands at 2 k-points, cell with vacuum) and 49 s (42 atoms, bands at 1 k-point) on 32 vCPUs (Intel Xeon).", "Together these used 1.8 vCPU-hours."]}}